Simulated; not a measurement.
{"formula": "Cu3SbSe3", "space_group": "Pnma", "property": "the gap in a hybrid whose exact exchange follows the crystal's screening at every distance", "method": {"name": "a range-separated dielectric-dependent hybrid, starting from the crystal as relaxed in r²SCAN", "program": "dft", "run_in": "DD-RSH-CAM with spin–orbit coupling", "in_general": "DD-RSH-CAM (Chen et al., 2018, Phys. Rev. Materials 2, 073803) has full exact exchange at short range, and at long range a share 1/ε∞, by r²SCAN. Elements beyond Ni bring spin–orbit coupling, except beside some lanthanides. Zero-point motion is omitted. On 37 semiconductors without O or Cu, at measured cells, its mean error was 0.16 eV, and plain HSE06's 0.22. Many oxides' gaps are 0.5 to 1 eV too wide. The DFT code gives the permittivity, the screening and the levels. Our own scripts fit the range, and find the band edges, taking levels between the k-mesh's points from a like hybrid of shorter range.", "caveats": ["In our tests DD-RSH-CAM gives Cu₂O its measured gap, but makes those of CuCl, CuBr and CuI 0.5 to 0.8 eV too wide."]}, "notes": ["The DFT code calculated the crystal as relaxed in r²SCAN, with no atom moved, and made its orbitals self-consistent in the dielectric-dependent hybrid DD-RSH-CAM. Here its share of exact exchange falls from 100% at short range to 8.3% at long range, and the rest is PBE's. The share is half way down when two electrons are 0.38 Å apart.", "In our tests DD-RSH-CAM gives Cu₂O its measured gap, but makes those of CuCl, CuBr and CuI 0.5 to 0.8 eV too wide."], "structure": {"cell": {"a": 8.017, "b": 10.604, "c": 6.829}, "sites": [["Cu", "4c", 0.209, 0.25, 0.0532], ["Cu", "8d", 0.1034, 0.0508, 0.2269], ["Sb", "4c", 0.2472, 0.25, 0.6165], ["Se", "4c", 0.0089, 0.25, 0.3555], ["Se", "8d", 0.1576, 0.0598, 0.8449]], "relaxed_in": "r²SCAN", "starting_structure": "a measured one from the Crystallography Open Database"}, "values": {"band_gap_by_DD-RSH-CAM_in_eV": 1.52, "excess_of_the_least_direct_gap_over_the_band_gap_by_DD-RSH-CAM_in_eV": 0.22, "electronic_permittivity_by_r²SCAN": 12.1, "inverse_range_of_the_screening_in_Å⁻¹": 1.25}, "notes_on_the_results": {"notes": ["The share at long range is the inverse of the electronic permittivity, which by perturbation theory in r²SCAN is 12.1, the mean of the principal values 10.6, 12.7 and 13.0.", "The inverse range, μ = 1.25 Å⁻¹, is fitted to the screening, as calculated at 1342 wavevectors in the random-phase approximation on r²SCAN's bands.", "Band gap in DD-RSH-CAM, with spin–orbit coupling: 1.52 eV, indirect, from Γ to a point near k = (0, 0.23, 0.27). At their nearest, the two edges' k-points lie 0.28 Å⁻¹ apart. The least direct gap is 1.74 eV, at a point near k = (0.16, 0, 0). Without the coupling the band gap is 1.58 eV. The change that the coupling makes was found on a coarser k-mesh. Here k is in the reciprocal axes of the conventional cell."]}, "run_times": {"this_calculation": ["r²SCAN DFPT permittivity and Born charges with their ground state (28 atoms, 54 k-points, further k-points of its own for the field's response): 4.5 min on 16 vCPUs (AMD EPYC).", "RPA@r²SCAN dielectric matrix at one q-point with its ground state (28 atoms, 2 k-points, 2,422 empty bands, 100 eV screening cutoff): 1.7 min on 16 vCPUs (AMD EPYC).", "DD-RSH-CAM single point (28 atoms, 36 k-points): 19 min on 32 vCPUs (Intel Xeon).", "DD-RSH-CAM single point (28 atoms, 8 k-points): 3.2 min on 16 vCPUs (AMD EPYC).", "DD-RSH-CAM's screened stand-in single point with band energies (28 atoms, 36 k-points, bands at 8 k-points): 28 min on 32 vCPUs (Intel Xeon).", "DD-RSH-CAM's screened stand-in single point with band energies (28 atoms, 8 k-points, bands at 7 k-points): 4.8 min on 16 vCPUs (AMD EPYC).", "r²SCAN+SOC single point with band energies (28 atoms, 24 k-points, with a search for the band edges over many further k-points): 1.7 min on 16 vCPUs (AMD EPYC).", "DD-RSH-CAM+SOC single point (28 atoms, 8 k-points): 47 min on 32 vCPUs (Intel Xeon).", "DD-RSH-CAM's screened stand-in+SOC single point with band energies (28 atoms, 8 k-points, bands at 3 k-points): 20 min on 32 vCPUs (AMD EPYC).", "Together these used 66 vCPU-hours."]}}